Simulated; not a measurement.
{"formula": "MgSb2O4", "space_group": "P4_2/mbc", "property": "electric field gradients and quadrupole couplings", "method": {"name": "r²SCAN", "program": "dft", "known_error": "In our tests on 74 crystals, 83 quadrupole couplings of various elements lay typically 10% from the measured ones, and within 25% four times in five, though small ones can be far off."}, "notes": ["The gradients are for atoms at rest. Vzz is the tensor's principal value of largest size. A coupling is the size of eQVzz/h, for the isotope's tabulated quadrupole moment Q (Stone, IAEA, INDC(NDS)-0833, 2021). A site's number counts its element's sites in the structure's order.", "Spin–orbit coupling is left out, which can move the gradients at and beside Sb. In our tests it moved some heavy elements' by next to nothing, and Bi's in Bi₂Se₃ by over half.", "The remaining notes are on the crystal's structure and ground state.", "The gap in r²SCAN is typically 20 to 30% too narrow, by our tests."], "structure": {"cell": {"a": 8.506, "c": 5.957}, "sites": [["Mg", "4d", 0, 0.5, 0.25], ["Sb", "8h", 0.1651, 0.1751, 0], ["O", "8g", 0.1773, 0.6773, 0.25], ["O", "8h", 0.1341, 0.4002, 0]], "relaxed_in": "r²SCAN", "starting_structure": "a calculated one from the Materials Project"}, "values": {"sites": {"Mg": {"Vzz_1e21_V_per_m2": 1.31, "asymmetry": 0.06, "isotope": "25Mg", "quadrupole_coupling_size_MHz": 6.3, "highest_NQR_line_MHz": 1.89}, "Sb": {"Vzz_1e21_V_per_m2": -38.7, "asymmetry": 0.16, "Vzz_axis": "at right angles to c", "isotope": "121Sb", "quadrupole_coupling_size_MHz": 508, "highest_NQR_line_MHz": 152}, "O1": {"Vzz_1e21_V_per_m2": 9.23, "asymmetry": 0.58, "isotope": "17O", "quadrupole_coupling_size_MHz": 5.71, "highest_NQR_line_MHz": 1.62}, "O2": {"Vzz_1e21_V_per_m2": 7.73, "asymmetry": 0.0, "isotope": "17O", "quadrupole_coupling_size_MHz": 4.79, "highest_NQR_line_MHz": 1.44}}}, "ground_state": {"method": "r²SCAN", "program": "dft", "energy_above_hull_meV_per_atom": 0, "magnetic_order": "none"}, "notes_on_the_results": {"notes": ["By Löwdin's projections, Sb's p orbital along the axis of Vzz holds 0.89 electrons, and the two across it 0.54 each on average. These counts move charge from anions to cations, so they compare only between sites with like neighbours, and to about 0.03 electron. In our tests such counts followed large changes of a gradient, but not always those of about 10%."]}, "run_times": {"this_property": ["r²SCAN single point with electric field gradients (28 atoms, 90 k-points): 17 s on 4 vCPUs (AMD EPYC).", "r²SCAN single point (28 atoms, 90 k-points): 27 s on 4 vCPUs (AMD EPYC).", "Together these used 2.9 vCPU-minutes."]}}